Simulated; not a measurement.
{"formula": "Cs2TlSbF6", "space_group": "R3", "property": "orbital make-up of the electronic states", "method": {"name": "r²SCAN, with Löwdin's projections of the states", "program": "our DFT code", "known_error": "In our tests on 61 crystals, our DFT code and VASP agreed within 0.05 eV on a centre and 1 point on a share nine times in ten, but another choice of orbitals often changes a share by 10 to 60% of itself, and typically moves a centre by 0.1 eV, or by 0.3 for an early metal's d and 0.7 for a metal's p."}, "notes": ["Our DFT code projects the states on free atoms' orbitals, made orthogonal by Löwdin's method, and our own script averages over energy, so counts and shares are approximate.", "A shell's centre is the mean energy of the middle 80% of its filled states, over all its element's atoms, and its marks are the means around their 10% and 90% points. Its count includes its share of the bonds, so a formally empty shell has one too.", "What a shell has below the lowest energy that is counted, as in the 2s bands of N, O and F, is left out, so its count can be short.", "Energies are from the valence-band top, and states are counted down to −12 eV, or −17 for Cs 5p, Tl 6s and Sb 5s. A shell may have gaps between its marks, so its centre is a mean and needn't be a level. Weight in a distant band can pull a mark far out, and the centre too.", "The shares of the highest filled and the lowest empty state are means over any states that are degenerate with them. Those within 0.3 eV can differ, since a flatter band nearby can outweigh that state.", "The rest of the states lies in shells that aren't named, such as most elements' outer s, or in no orbital, as between the atoms. Most metals' empty p shells aren't projected on, so their neighbours' counts and shares take in part of that weight.", "The empty d shell of Cs isn't projected on, so the other atoms' shares take in part of that weight.", "These states are calculated without spin–orbit coupling, which would split Cs 5p, Sb 5p and Tl 6p.", "The remaining notes are on the crystal's structure and ground state.", "Without spin–orbit coupling, the gap in r²SCAN of a halide of Tl or Pb is typically about 10% too narrow.", "With spin–orbit coupling a gap in r²SCAN is usually too narrow, so it needn't be nearer the real one than the gap without."], "structure": {"cell": {"a": 6.992, "c": 15.861}, "sites": [["Cs", "3a", 0, 0, 0], ["Cs", "3a", 0, 0, 0.4967], ["Tl", "3a", 0, 0, 0.2433], ["Sb", "3a", 0, 0, 0.7585], ["F", "9b", 0.1033, 0.3609, 0.8086], ["F", "9b", 0.1542, 0.7346, 0.3439]], "relaxed_in": "r²SCAN", "starting_structure": "a calculated one from the Alexandria database"}, "values": {"filled_shells": {"Cs 5p": {"electrons_per_atom": 5.9, "centre_eV": -7.05, "lower_mark_eV": -7.2, "upper_mark_eV": -6.2}, "Tl 6s": {"electrons_per_atom": 1.8, "centre_eV": -2.89, "lower_mark_eV": -5.6, "upper_mark_eV": -0.9}, "Tl 6p": {"electrons_per_atom": 0.5, "centre_eV": -3.53, "lower_mark_eV": -7.1, "upper_mark_eV": -0.5}, "Sb 5s": {"electrons_per_atom": 1.6, "centre_eV": -5.76, "lower_mark_eV": -8.8, "upper_mark_eV": -0.3}, "Sb 5p": {"electrons_per_atom": 1.2, "centre_eV": -4.57, "lower_mark_eV": -5.9, "upper_mark_eV": -0.9}, "F 2p": {"electrons_per_atom": 5.7, "centre_eV": -3.54, "lower_mark_eV": -5.6, "upper_mark_eV": -2.3}}, "shares_within_0.3_eV_of_the_valence_band_top_percent": {"F 2p": 48, "Sb 5s": 21, "Tl 6s": 15, "Sb 5p": 9, "Tl 6p": 5, "the rest": 2}, "shares_within_0.3_eV_of_the_conduction_band_bottom_percent": {"Tl 6p": 46, "Sb 5p": 22, "F 2p": 7, "Sb 5s": 1, "the rest": 24}, "shares_of_the_highest_filled_state_percent": {"F 2p": 44, "Sb 5s": 18, "Tl 6s": 18, "Sb 5p": 11, "Tl 6p": 6, "the rest": 2}, "shares_of_the_lowest_empty_state_percent": {"Tl 6p": 38, "Sb 5p": 18, "F 2p": 9, "Sb 5s": 1, "the rest": 34}}, "ground_state": {"method": "r²SCAN", "program": "our DFT code", "energy_above_hull_meV_per_atom": 55, "magnetic_order": "none"}, "notes_on_the_results": {"notes": ["The highest energy at which Cs 5p holds most of the states is −6.91 eV, and the next band begins 1.05 eV above that."]}, "run_times": {"this_property": ["Our DFT code, r²SCAN single point with density of states (10 atoms, 5×5×5 k-mesh, 10×10×10 k-mesh for the density of states): 47 s on 16 vCPUs (Intel Xeon)."]}}